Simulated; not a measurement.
{"formula": "C10H7F2MnO2", "space_group": "P-1", "property": "electric field gradients and quadrupole couplings", "method": {"name": "r²SCAN+rVV10", "program": "dft", "known_error": "In our tests on 74 crystals, 83 quadrupole couplings of various elements lay typically 10% from the measured ones, and within 25% four times in five, though small ones can be far off."}, "notes": ["The gradients are for atoms at rest. Vzz is the tensor's principal value of largest size. A coupling is the size of eQVzz/h, for the isotope's tabulated quadrupole moment Q (Stone, IAEA, INDC(NDS)-0833, 2021). A site's number counts its element's sites in the structure's order.", "Our tests had no ²H. Where water or a CH₃, NH₃ or NH₄ group turns, a measured coupling is an average, and can be far smaller.", "The remaining notes are on the crystal's structure and ground state.", "In a crystal of molecules, the gap in r²SCAN+rVV10 was typically 35 to 45% narrower than by G₀W₀ in our tests."], "structure": {"cell": {"a": 6.621, "b": 7.925, "c": 8.937, "alpha": 88.29, "beta": 97.58, "gamma": 105.08}, "sites": [["Mn", "2i", 0.2256, 0.1893, 0.2395], ["H", "2i", 0.0666, 0.4861, 0.1504], ["H", "2i", 0.0829, 0.2594, 0.934], ["H", "2i", 0.3352, 0.0219, 0.5072], ["H", "2i", 0.3283, 0.6409, 0.7631], ["H", "2i", 0.4298, 0.5456, 0.3361], ["H", "2i", 0.4575, 0.1843, -0.0126], ["H", "2i", 0.5151, 0.2356, 0.4833], ["C", "2i", 0.0482, 0.9051, 0.7811], ["C", "2i", 0.0597, 0.2852, 0.5256], ["C", "2i", 0.183, 0.2266, 0.4501], ["C", "2i", 0.1964, 0.4305, 0.1392], ["C", "2i", 0.2055, 0.3114, 0.025], ["C", "2i", 0.2722, 0.9816, 0.2228], ["C", "2i", 0.3545, 0.1541, 0.4645], ["C", "2i", 0.3895, 0.4628, 0.2372], ["C", "2i", 0.4034, 0.2713, 0.0537], ["C", "2i", 0.4829, 0.6352, 0.815], ["O", "2i", 0.2294, 0.9609, 0.7977], ["O", "2i", 0.3053, 0.8472, 0.2083], ["F", "2i", 0.0865, 0.3106, 0.675], ["F", "2i", 0.1127, 0.6658, 0.5335]], "relaxed_in": "r²SCAN+rVV10", "starting_structure": "a measured one from the Crystallography Open Database"}, "values": {"sites": {"Mn": {"Vzz_1e21_V_per_m2": 6.69, "asymmetry": 0.11, "Vzz_axis": "at 68° to its shortest bond (to C)", "isotope": "55Mn", "quadrupole_coupling_size_MHz": 53.4, "highest_NQR_line_MHz": 16.0}, "H1": {"Vzz_1e21_V_per_m2": 2.97, "asymmetry": 0.04, "isotope": "2H", "quadrupole_coupling_size_MHz": 0.205, "highest_NQR_line_MHz": 0.156}, "H2": {"Vzz_1e21_V_per_m2": 2.96, "asymmetry": 0.04, "isotope": "2H", "quadrupole_coupling_size_MHz": 0.204, "highest_NQR_line_MHz": 0.156}, "H3": {"Vzz_1e21_V_per_m2": 2.88, "asymmetry": 0.05, "isotope": "2H", "quadrupole_coupling_size_MHz": 0.199, "highest_NQR_line_MHz": 0.152}, "H4": {"Vzz_1e21_V_per_m2": 2.96, "asymmetry": 0.05, "isotope": "2H", "quadrupole_coupling_size_MHz": 0.205, "highest_NQR_line_MHz": 0.156}, "H5": {"Vzz_1e21_V_per_m2": 2.96, "asymmetry": 0.04, "isotope": "2H", "quadrupole_coupling_size_MHz": 0.205, "highest_NQR_line_MHz": 0.156}, "H6": {"Vzz_1e21_V_per_m2": 2.91, "asymmetry": 0.03, "isotope": "2H", "quadrupole_coupling_size_MHz": 0.201, "highest_NQR_line_MHz": 0.152}, "H7": {"Vzz_1e21_V_per_m2": 2.88, "asymmetry": 0.06, "isotope": "2H", "quadrupole_coupling_size_MHz": 0.199, "highest_NQR_line_MHz": 0.152}, "C1": {"Vzz_1e21_V_per_m2": -6.29, "asymmetry": 0.03}, "C2": {"Vzz_1e21_V_per_m2": 4.82, "asymmetry": 0.65}, "C3": {"Vzz_1e21_V_per_m2": -1.18, "asymmetry": 0.59}, "C4": {"Vzz_1e21_V_per_m2": 2.45, "asymmetry": 0.22}, "C5": {"Vzz_1e21_V_per_m2": 2.6, "asymmetry": 0.27}, "C6": {"Vzz_1e21_V_per_m2": -6.32, "asymmetry": 0.03}, "C7": {"Vzz_1e21_V_per_m2": 2.27, "asymmetry": 0.15}, "C8": {"Vzz_1e21_V_per_m2": 2.73, "asymmetry": 0.22}, "C9": {"Vzz_1e21_V_per_m2": 3.14, "asymmetry": 0.27}, "C10": {"Vzz_1e21_V_per_m2": 2.6, "asymmetry": 0.24}, "O1": {"Vzz_1e21_V_per_m2": -0.8, "asymmetry": 0.71, "isotope": "17O", "quadrupole_coupling_size_MHz": 0.498, "highest_NQR_line_MHz": 0.138}, "O2": {"Vzz_1e21_V_per_m2": -0.63, "asymmetry": 0.67, "isotope": "17O", "quadrupole_coupling_size_MHz": 0.389, "highest_NQR_line_MHz": 0.109}, "F1": {"Vzz_1e21_V_per_m2": 27.4, "asymmetry": 0.07}, "F2": {"Vzz_1e21_V_per_m2": 27.2, "asymmetry": 0.07}}}, "ground_state": {"method": "r²SCAN+rVV10", "program": "dft", "energy_above_hull_meV_per_atom": 432, "magnetic_order": "none"}, "notes_on_the_results": {"notes": ["By Löwdin's projections, Mn's d orbitals hold 5.93 electrons, and dxy + dx²−y² − (dxz + dyz)/2 − dz² is +0.22, with z along the axis of Vzz. These counts move charge from anions to cations, so they compare only between sites with like neighbours, and to about 0.03 electron. A positive imbalance makes Vzz more positive, but uneven p orbitals, which aren't counted, often outweigh it.", "The remaining notes are on the crystal's structure and ground state.", "Its volume ends 5% smaller than in the measured structure from which it began. The calculation leaves out thermal and zero-point expansion."]}, "run_times": {"this_property": ["r²SCAN+rVV10 single point with electric field gradients (44 atoms, 90 k-points): 23 s on 16 vCPUs (AMD EPYC).", "r²SCAN+rVV10 single point (44 atoms, 90 k-points): 36 s on 16 vCPUs (AMD EPYC).", "Together these used 16 vCPU-minutes."]}}